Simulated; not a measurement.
{"formula": "Sr2InGaS5", "space_group": "Cmc2_1", "property": "Seebeck coefficient against doping and temperature", "of": {"carriers": "holes"}, "method": {"name": "Boltzmann equation at a constant relaxation time, on HSE06's bands with spin–orbit coupling, as our own script fitted them to its levels and r²SCAN's", "program": "The DFT code and BoltzTraP2 26.3.1", "known_error": "In our only tests with gaps over 1 eV in r²SCAN, on three oxides and TiCoSb, whose gaps reach 2.2 eV, it fell short of all 14 measured coefficients, typically by a third. Our checks add no k-points between the lines that a note describes, so a value can occasionally be off by several times what they show, above all where many bands cross near an edge, as in a supercell."}, "notes": ["Each mass is that of one parabolic band with as many holes and the same conductivity or Seebeck coefficient.", "The values without an axis are for grains of all orientations side by side.", "While one sign of carrier conducts, the coefficient depends on how the relaxation time changes with energy, and not on its length. The second set of values has scattering in proportion to the density of states, which in doped crystals missed measurements by more, nearly always falling short, and sometimes had the wrong sign.", "Doping only moves the Fermi level in the static crystal's bands, which is crude at 10²¹ per cm³. Phonon drag and polarons are left out, and whether the crystal can be so doped or so heated isn't calculated.", "The remaining notes are on the crystal's structure and ground state.", "The gap in r²SCAN is typically 20 to 30% too narrow, by our tests."], "caution": "Some of these results are doubtful; see the notes after them.", "values": {"net_doping_per_cm3": [1e+18, 1e+19, 1e+20, 1e+21], "seebeck_coefficient_microvolt_per_K": {"300 K": [577, 383, 214, 96], "600 K": [725, 527, 334, 164], "900 K": [789, 591, 394, 207]}, "seebeck_coefficient_with_scattering_by_density_of_states_microvolt_per_K": {"300 K": [446, 252, 87, 22], "600 K": [597, 400, 211, 79], "900 K": [685, 487, 293, 130]}, "seebeck_coefficient_by_axis_microvolt_per_K": {"a": {"300 K": [590, 396, 227, 116], "600 K": [756, 558, 365, 197], "900 K": [823, 624, 428, 239]}, "b": {"300 K": [594, 398, 215, 60], "600 K": [693, 495, 299, 116], "900 K": [748, 550, 352, 165]}, "c": {"300 K": [562, 369, 204, 95], "600 K": [710, 512, 319, 148], "900 K": [766, 567, 370, 181]}}, "conductivity_over_relaxation_time_1e18_per_ohm_m_s": {"300 K": [0.017, 0.17, 1.5, 9.8], "600 K": [0.011, 0.1, 1.0, 8.4], "900 K": [0.0083, 0.083, 0.82, 7.4]}, "conductivity_over_relaxation_time_by_axis_1e18_per_ohm_m_s": {"a": {"300 K": [0.017, 0.17, 1.5, 11], "600 K": [0.012, 0.12, 1.2, 11], "900 K": [0.011, 0.11, 1.1, 11]}, "b": {"300 K": [0.01, 0.1, 0.96, 5.8], "600 K": [0.0059, 0.059, 0.56, 4.0], "900 K": [0.0039, 0.039, 0.38, 3.0]}, "c": {"300 K": [0.024, 0.24, 2.0, 13], "600 K": [0.013, 0.13, 1.3, 10], "900 K": [0.0097, 0.097, 0.95, 8.2]}}, "fermi_level_below_the_valence_band_top_eV": {"300 K": [-0.1, -0.04, 0.03, 0.12], "600 K": [-0.29, -0.17, -0.05, 0.09], "900 K": [-0.51, -0.33, -0.15, 0.05]}, "conductivity_mass_in_electron_masses": {"300 K": [1.6, 1.7, 1.9, 2.9], "600 K": [2.7, 2.7, 2.8, 3.3], "900 K": [3.4, 3.4, 3.4, 3.8]}, "seebeck_mass_in_electron_masses": {"300 K": [1.9, 2.0, 2.3, 3.4], "600 K": [3.0, 3.0, 3.1, 3.5], "900 K": [3.3, 3.3, 3.3, 3.4]}, "highest_power_factor_over_relaxation_time_1e10_W_per_m_K2_s": {"300 K": 9.3, "600 K": 23, "900 K": 32}, "doping_at_that_power_factor_per_cm3": {"300 K": 6e+20, "600 K": 1e+21, "900 K": 1e+21}, "seebeck_coefficient_at_that_power_factor_microvolt_per_K": {"300 K": 116, "600 K": 164, "900 K": 207}, "gap_of_these_bands_eV": 2.82}, "structure": {"cell": {"a": 3.868, "b": 18.013, "c": 12.096}, "sites": [["Sr", "4a", 0, 0.1134, 0], ["Sr", "4a", 0, 0.1227, 0.3698], ["In", "4a", 0, 0.2186, 0.6521], ["Ga", "4a", 0, 0.4399, 0.2379], ["S", "4a", 0, 0.0471, 0.6324], ["S", "4a", 0, 0.2854, 0.0081], ["S", "4a", 0, 0.3171, 0.2971], ["S", "4a", 0, 0.3557, 0.6814], ["S", "4a", 0, 0.4979, 0.4005]], "relaxed_in": "r²SCAN", "starting_structure": "a calculated one from the Alexandria database"}, "ground_state": {"method": "r²SCAN", "program": "dft", "energy_above_hull_meV_per_atom": 20, "magnetic_order": "none"}, "notes_on_the_results": {"notes": ["The bands are r²SCAN's, corrected by a fit to HSE06's own levels at 36 k-points. Near the edges the fit misses a point that is left out of it by about 6 meV, on average.", "The bands have a gap of 2.82 eV, against a gap of 2.22 eV in r²SCAN with spin–orbit coupling.", "The sums count the calculated bands' states within 1.2 eV of the band edges, with BoltzTraP2's limit on the Fermi function's argument (fd._FD_XMAX) set to 60. For the second set, our script finds the mean squared velocity at each energy in bins of 0.005 meV, on up to eight randomly shifted k-meshes.", "BoltzTraP2 interpolated the bands from 385 k-points that symmetry leaves distinct, and misses further points near the edges by about 2 meV. The crystal's lattice planes lie up to 12.1 Å apart, so each k-point near a band edge was put on a line of 12 across the zone, at right angles to those planes. As a check, the sums were repeated with lines of half as many, and with a Fourier series that is smoother from one line to the next, each time with other random shifts. That changes the given tables of Seebeck coefficients and conductivities by 2% or less, with a coefficient's size taken as at least 86 μV/K and at most 500.", "The highest power factor is sought among the dopings of 10¹⁷ to 10²¹ per cm³ that give the coefficient the carriers' own sign, and leave the Fermi level within 0.5 eV of the gap. At 600 and 900 K it is still rising at one of those limits."]}, "run_times": {"this_property": ["r²SCAN+SOC single point with band energies, 5 runs (18 atoms, 24 k-points): from 21 s (bands at 6 k-points) to 1.7 min (bands at 86 k-points) on 16 vCPUs (AMD EPYC), summing to 4.8 min.", "Gaussian-process model of a hybrid's correction to the bands, 3 runs: 1 to 2 s each on 4 vCPUs (AMD EPYC), summing to 4 s.", "HSE06+SOC single point with band energies, 2 runs (18 atoms, 10 k-points, light settings): 2.5 min (bands at 12 k-points) and 3.5 min (bands at 18 k-points) on 32 vCPUs (Intel Xeon).", "r²SCAN+SOC single point with band energies, 3 runs (18 atoms, 24 k-points, bands at 68 k-points): 3.3 to 10 min each on 16 vCPUs (Intel Xeon), summing to 19 min.", "BoltzTraP2, band interpolation and Boltzmann transport, 3 runs (18 atoms, 36 bands): from 23 s to 25 s (both of those: 385 irreducible k-points) on 4 vCPUs (Intel Xeon), summing to 71 s.", "Together these used 9.5 vCPU-hours."]}}